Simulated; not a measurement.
{"material": "amorphous SiO₂/largely crystalline HfO₂ with an oxide layer of Pm, at 3.6×10¹⁴ cations/cm²", "family": "thinner and thicker dipole layers between amorphous silica and largely crystalline hafnia", "design": {"dopant": "Pm", "codopant": null, "share": 50, "cations": 4}, "added_cations_1e14_per_cm2": {"Pm": 3.63}, "method": "Learned potentials made this structure. NEP89 quenched the two films, and PET-MAD relaxed them, and then, with every mass set to 25 u, melted the middle of the stack at 5000 K, held it at 3200 K for 4.5 ps, cooled it to 1400 K in 9 ps and then to 100 K, and relaxed it. r²SCAN in our DFT code at 500 eV (PAW, Γ point, dipole correction) then relaxed it for up to 12 steps, towards 0.12 eV/Å. Atoms tagged 0 stayed where the potentials put them, and those tagged 2 moved as one body. The undoped stacks' and crystalline oxides' values were calculated beforehand in our DFT code, with the same PAW files. A threshold shift is the vacuum step of a blank, which is the same stack with a layer of HfO₂, less this stack's. The learned potential is poor for open 4f shells, so it melted La in place of Pm, and only the DFT relaxation tells the two apart. There Pm is trivalent, with its 4f electrons held in the core, so their levels are left out of the gap. The blank's layer has as many cations as this one. What HSE06 adds to the blank is taken from a blank with eight. No cell was tested for whether bonds still join the silica to the hafnia.", "check_against_measurements": "At this dose the method failed its check. With La, Al and Y, mean shifts from the blank were 0.165 V off, where predicting no shift gives 0.166, though the three came out in the measured order. From the stack with no layer, which wasn't the check's zero, they were 0.05 V off. The measured values were interpolated or scaled from other doses, and the other elements and quantities are unchecked at this one. No measured shift was compared for Pm.", "limits": "There is no silicon channel, gate metal or fixed charge, and the layer was put at the interface by hand. The potentials have no explicit long-range electrostatics. PET-MAD's energies favour large dipoles more than r²SCAN's do, so it probably exaggerates differences between layers. The slab's free faces can set its gap. The melt's height is fixed by an assumed volume for each oxide, which the added thickness mostly repeats.", "note": "This is one small glass. Its step scatters from glass to glass by 0.6 to 1.2 V, depending on the layer, so only the mean of many is a prediction. A state's shares are as our DFT code divides it among the atoms, and another division would give other shares.", "caution": "Some of these results are doubtful; see the notes after them.", "zero_of_the_shifts": "The blank only adds HfO₂ to HfO₂, which should shift nothing, yet its vacuum step lies 0.21 ± 0.05 V from that of the stack with no layer, for an unknown cause. So the zero of these shifts is unsure by about that much, and those from the blank were mostly more negative than the measured ones.", "threshold_shift_of_all_cells_V": {"mean": -0.421, "standard_error": 0.082, "cells": 128, "mean_from_the_stack_with_no_layer": -0.207}, "r2SCAN": {"vacuum_step_hafnia_less_silica_eV": -1.129, "slab_gap_eV": 3.889, "highest_filled_state_shares": {"Si": 0.0, "O": 0.96, "Hf": 0.03, "Pm": 0.01}, "lowest_empty_state_shares": {"Si": 0.0, "O": 0.39, "Hf": 0.6, "Pm": 0.0}, "threshold_shift_V": -0.81, "largest_force_left_eV_per_angstrom": 0.072, "dopants": {"Pm": {"effective_coordination_number": 5.19, "oxygen_bond_angstrom": 2.36, "share_of_its_oxygens_on_Si": 0.53, "share_of_its_oxygens_on_Hf": 0.65}}, "Si_O_Si_bridges": 42, "oxygens_on_one_Si": 12, "O_O_bonds": 0}, "structure_from_the_learned_potentials": {"cell_angstrom": [10.5, 10.5, 28.0], "elements": "Si O O Si O O O O O O O O O O Si O O O O Si O Si O Si O O O Si O O Si O Si Si O O O O O Si O O Si Si Si Si Si O O O O O O Si Si O O O Si Si Si Si O O O O O O Si Si O O O O O Hf O O Hf Hf O O O Hf Hf O Hf O Hf O O Hf O O O O O O O O O O Hf Hf O Hf O Hf Hf Hf O O Hf O O O O O O O O Hf O O O O O O Hf O O Hf O Hf Hf O Hf O Hf Hf Hf O O O O Pm O Pm Pm O O Pm O O", "tags": "0110000011001011011111110101001001100110111010111110011011000011000001101222211212122212221112222212212111211111211122111211212112221111222121221111111111", "positions_angstrom": [[5.218, 5.362, 8.001], [0.949, 6.23, 11.588], [10.138, 1.963, 9.2], [4.324, 3.213, 6.112], [1.137, 1.319, 5.928], [6.629, 0.207, 6.13], [0.399, 10.289, 8.082], [4.559, 6.758, 7.442], [3.115, 6.833, 10.408], [1.506, 0.368, 11.985], [2.836, 3.386, 5.47], [2.194, 7.564, 6.658], [0.992, 8.318, 9.904], [7.838, 1.337, 8.248], [0.954, 2.896, 9.184], [9.147, 6.069, 10.238], [4.456, 1.588, 6.241], [9.163, 9.34, 9.866], [5.246, 6.954, 11.904], [8.593, 1.399, 12.318], [5.244, 5.48, 9.618], [4.262, 9.956, 9.418], [3.291, 0.583, 10.009], [1.84, 3.754, 15.649], [0.028, 6.51, 5.51], [8.732, 10.284, 12.343], [10.154, 7.907, 7.663], [1.817, 7.533, 11.045], [5.563, 3.87, 5.236], [4.366, 4.037, 7.535], [2.617, 1.301, 11.265], [4.326, 9.26, 6.289], [7.028, 4.199, 5.938], [9.423, 4.924, 9.13], [9.55, 7.816, 12.109], [3.38, 8.829, 8.654], [7.637, 2.713, 6.146], [4.977, 9.308, 10.683], [0.309, 9.605, 14.029], [1.472, 2.885, 6.207], [6.332, 1.737, 17.852], [7.238, 8.371, 11.212], [5.766, 8.5, 11.855], [0.607, 7.782, 6.34], [9.794, 6.263, 11.745], [0.201, 0.11, 6.461], [8.685, 8.98, 11.386], [3.881, 4.74, 11.846], [9.848, 2.354, 12.661], [8.712, 3.289, 16.171], [5.792, 9.238, 13.264], [1.792, 2.91, 7.798], [9.182, 0.542, 6.149], [4.384, 5.962, 10.947], [8.541, 2.173, 9.412], [9.522, 5.233, 7.559], [7.972, 1.715, 10.843], [1.816, 2.538, 10.496], [10.381, 8.952, 8.895], [7.81, 1.194, 6.646], [5.103, 0.162, 6.682], [3.623, 8.076, 7.229], [0.414, 4.384, 9.539], [8.297, 3.772, 9.307], [5.194, 0.178, 8.29], [0.514, 9.245, 5.625], [6.644, 5.122, 7.233], [0.252, 3.848, 5.733], [9.777, 5.136, 5.972], [1.661, 9.761, 13.193], [2.144, 2.353, 16.463], [8.309, 4.967, 5.25], [10.177, 1.828, 18.386], [5.427, 8.454, 20.939], [5.428, 5.735, 20.755], [1.93, 6.989, 22.337], [1.929, 5.736, 20.755], [7.159, 4.535, 14.152], [8.97, 6.943, 18.895], [5.425, 1.734, 22.328], [3.808, 1.77, 18.638], [3.675, 0.441, 22.693], [3.001, 3.979, 14.514], [7.176, 9.572, 21.225], [0.177, 4.327, 21.242], [1.924, 3.209, 20.946], [1.698, 1.255, 18.633], [7.174, 2.881, 22.762], [8.924, 1.734, 22.331], [8.927, 3.212, 20.95], [8.264, 8.191, 15.026], [3.372, 0.784, 15.745], [7.126, 9.946, 19.081], [7.176, 8.136, 22.759], [1.92, 0.485, 20.742], [8.931, 5.74, 20.761], [8.924, 0.487, 20.742], [1.929, 8.456, 20.938], [8.887, 5.596, 17.482], [0.175, 2.88, 22.764], [5.425, 0.483, 20.741], [3.448, 2.092, 12.355], [3.677, 4.324, 21.235], [1.841, 8.573, 18.176], [0.194, 4.35, 19.121], [5.383, 3.313, 18.547], [3.678, 8.137, 22.757], [1.87, 5.484, 18.61], [5.24, 0.166, 18.534], [8.901, 3.526, 14.196], [4.798, 10.176, 16.642], [2.028, 10.479, 17.225], [5.428, 6.988, 22.338], [0.594, 7.093, 18.925], [8.889, 0.179, 16.383], [7.588, 1.857, 13.541], [7.174, 0.439, 22.698], [3.68, 5.692, 22.71], [3.587, 9.573, 19.146], [5.589, 4.868, 17.331], [5.676, 7.488, 16.737], [3.678, 9.572, 21.221], [7.293, 3.879, 19.148], [9.541, 5.113, 12.822], [7.178, 5.693, 22.715], [3.197, 7.046, 18.338], [8.928, 8.458, 20.947], [1.022, 8.17, 16.455], [9.036, 3.619, 18.075], [5.427, 3.208, 20.943], [0.185, 5.693, 22.718], [1.924, 1.734, 22.329], [4.962, 1.659, 14.952], [5.232, 6.571, 18.354], [8.964, 0.009, 18.387], [7.027, 7.04, 19.079], [0.179, 9.574, 21.223], [0.172, 0.439, 22.698], [8.93, 6.991, 22.343], [9.893, 9.028, 15.698], [7.177, 4.326, 21.24], [9.109, 8.582, 17.771], [3.675, 2.882, 22.759], [0.182, 8.137, 22.757], [3.657, 4.472, 19.144], [7.258, 6.25, 15.755], [2.816, 10.234, 14.215], [5.152, 3.357, 13.503], [1.621, 3.989, 12.564], [2.131, 8.424, 12.352], [1.736, 4.912, 16.748], [6.649, 10.319, 15.026], [0.494, 3.723, 14.702], [0.398, 9.934, 19.107]]}, "structure_after_r2SCAN": {"cell_angstrom": [10.5, 10.5, 28.0], "elements": "Si O O Si O O O O O O O O O O Si O O O O Si O Si O Si O O O Si O O Si O Si Si O O O O O Si O O Si Si Si Si Si O O O O O O Si Si O O O Si Si Si Si O O O O O O Si Si O O O O O Hf O O Hf Hf O O O Hf Hf O Hf O Hf O O Hf O O O O O O O O O O Hf Hf O Hf O Hf Hf Hf O O Hf O O O O O O O O Hf O O O O O O Hf O O Hf O Hf Hf O Hf O Hf Hf Hf O O O O Pm O Pm Pm O O Pm O O", "tags": "0110000011001011011111110101001001100110111010111110011011000011000001101222211212122212221112222212212111211111211122111211212112221111222121221111111111", "positions_angstrom": [[5.218, 5.362, 8.001], [0.962, 6.227, 11.548], [10.136, 1.979, 9.19], [4.324, 3.213, 6.112], [1.137, 1.319, 5.928], [6.629, 0.207, 6.13], [0.399, 10.289, 8.082], [4.559, 6.758, 7.442], [3.111, 6.766, 10.309], [1.55, 0.345, 11.838], [2.836, 3.386, 5.47], [2.194, 7.564, 6.658], [0.997, 8.301, 9.872], [7.838, 1.337, 8.248], [0.94, 2.922, 9.174], [9.141, 6.107, 10.182], [4.456, 1.588, 6.241], [9.164, 9.349, 9.848], [5.205, 7.036, 11.854], [8.582, 1.352, 12.24], [5.295, 5.483, 9.61], [4.221, 10.002, 9.398], [3.259, 0.696, 9.862], [1.906, 3.733, 15.431], [0.028, 6.51, 5.51], [8.697, 10.244, 12.325], [10.154, 7.907, 7.663], [1.849, 7.504, 10.973], [5.563, 3.87, 5.236], [4.366, 4.037, 7.535], [2.631, 1.344, 11.182], [4.326, 9.26, 6.289], [7.028, 4.199, 5.938], [9.408, 4.929, 9.119], [9.493, 7.794, 12.062], [3.38, 8.829, 8.654], [7.637, 2.713, 6.146], [4.868, 9.429, 10.735], [0.357, 9.597, 13.846], [1.472, 2.885, 6.207], [6.436, 1.734, 17.583], [7.169, 8.428, 11.08], [5.737, 8.578, 11.818], [0.607, 7.782, 6.34], [9.804, 6.266, 11.681], [0.201, 0.11, 6.461], [8.636, 8.961, 11.34], [3.932, 4.771, 11.821], [9.845, 2.307, 12.511], [8.811, 3.299, 15.956], [5.853, 9.299, 13.22], [1.792, 2.91, 7.798], [9.182, 0.542, 6.149], [4.413, 5.991, 10.908], [8.536, 2.176, 9.4], [9.522, 5.233, 7.559], [7.924, 1.657, 10.788], [1.8, 2.612, 10.498], [10.381, 8.952, 8.895], [7.81, 1.194, 6.646], [5.103, 0.162, 6.682], [3.623, 8.076, 7.229], [0.405, 4.409, 9.524], [8.29, 3.777, 9.324], [5.194, 0.178, 8.29], [0.514, 9.245, 5.625], [6.644, 5.122, 7.233], [0.252, 3.848, 5.733], [9.777, 5.136, 5.972], [1.721, 9.752, 13.046], [2.208, 2.337, 16.238], [8.309, 4.967, 5.25], [10.241, 1.838, 18.108], [5.512, 8.469, 20.667], [5.514, 5.75, 20.483], [2.016, 7.004, 22.064], [2.015, 5.751, 20.483], [7.154, 4.507, 13.982], [9.032, 6.967, 18.646], [5.51, 1.749, 22.056], [3.893, 1.763, 18.348], [3.761, 0.456, 22.421], [3.101, 3.998, 14.346], [7.262, 9.587, 20.953], [0.263, 4.342, 20.97], [2.01, 3.224, 20.674], [1.767, 1.257, 18.366], [7.259, 2.896, 22.49], [9.009, 1.749, 22.059], [9.012, 3.227, 20.678], [8.363, 8.035, 14.829], [3.47, 0.774, 15.548], [7.21, 9.955, 18.822], [7.261, 8.151, 22.486], [2.006, 0.5, 20.469], [9.016, 5.755, 20.489], [9.009, 0.502, 20.47], [2.014, 8.471, 20.666], [8.938, 5.627, 17.221], [0.26, 2.896, 22.492], [5.511, 0.498, 20.469], [3.475, 2.13, 12.267], [3.762, 4.339, 20.963], [1.904, 8.571, 17.907], [0.279, 4.364, 18.862], [5.472, 3.307, 18.266], [3.764, 8.152, 22.485], [1.957, 5.501, 18.353], [5.328, 0.164, 18.282], [8.937, 3.519, 13.995], [4.927, 10.156, 16.394], [2.13, 10.469, 16.98], [5.513, 7.003, 22.065], [0.665, 7.1, 18.677], [8.854, 0.148, 16.105], [7.589, 1.837, 13.456], [7.259, 0.454, 22.426], [3.766, 5.708, 22.438], [3.684, 9.575, 18.883], [5.7, 4.844, 17.044], [5.729, 7.438, 16.434], [3.763, 9.587, 20.949], [7.371, 3.891, 18.888], [9.552, 5.092, 12.717], [7.263, 5.708, 22.443], [3.267, 7.056, 18.036], [9.013, 8.474, 20.675], [1.076, 8.154, 16.208], [9.123, 3.653, 17.84], [5.513, 3.223, 20.671], [0.27, 5.708, 22.446], [2.009, 1.749, 22.057], [5.054, 1.696, 14.8], [5.296, 6.568, 18.047], [9.024, 0.042, 18.115], [7.085, 7.067, 18.793], [0.264, 9.589, 20.951], [0.258, 0.454, 22.426], [9.015, 7.006, 22.071], [9.91, 8.972, 15.476], [7.262, 4.341, 20.968], [9.215, 8.619, 17.558], [3.76, 2.897, 22.486], [0.267, 8.152, 22.485], [3.747, 4.49, 18.861], [7.324, 6.188, 15.559], [2.89, 10.241, 14.034], [5.163, 3.395, 13.405], [1.738, 4.046, 12.435], [2.212, 8.395, 12.256], [1.758, 4.899, 16.511], [6.713, 10.459, 14.885], [0.602, 3.683, 14.442], [0.484, 9.969, 18.836]]}, "notes_on_the_results": {"known_limit": "Where our DFT code holds a lanthanide's 4f shell in the core, it uses pslibrary's PAW files with an added f projector. That projector was set by agreement with VASP, so a repeat in VASP isn't wholly independent. "}, "run_times": ["melt and quench of 2 cells with the learned potential PET-MAD, 64 runs (154 atoms): 2,827 to 5,290 s each on 4 vCPUs (AMD EPYC).", "r²SCAN relaxation in our DFT code, 128 runs (154 atoms): 116 to 854 s each on 16 vCPUs (AMD EPYC, Intel Xeon).", "HSE06 single point in our DFT code, 4 runs (154 atoms): 492 to 603 s each on 16 vCPUs (AMD EPYC)."]}